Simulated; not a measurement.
{"formula": "Tl2Hg3Se4", "space_group": "C2/c", "property": "the band gap in LAK, TASK, mTASK or HLE17, semilocal stand-ins for a hybrid", "method": {"name": "a meta-GGA made for gaps, starting from the crystal as relaxed in r²SCAN+rVV10", "program": "VASP 6.6.1", "settings": {"functional": "HLE17"}, "run_in": "HLE17", "in_general": "Each meta-GGA is self-consistent on the ground state's structure and magnetic order, without spin–orbit coupling. In our tests against measured gaps, mean errors for s–p semiconductors and wide-gap insulators were: TASK +0.1 and −0.5 eV, mTASK +0.4 and +0.5, LAK −0.2 and −2.4, HLE17 −0.3 and −1.7, and r²SCAN −0.6 and −2.5. All were low for oxides with empty d shells, and TASK averaged −0.7 in oxides and fluorides. VASP gives the levels, and our own scripts find the band edges. Any check in GPAW calls Libxc through a wrapper of our own for LAK and HLE17, and makes some of its PAW files afresh.", "caveats": ["HLE17's authors scaled its exchange and correlation empirically, partly to match semiconductors' measured band gaps, and this crystal may have been among those used."]}, "values": {"band_gap_in_HLE17_in_eV": 1.47, "excess_of_the_least_direct_gap_over_the_band_gap_in_HLE17_in_eV": 0.06}, "structure": {"cell": {"a": 12.01, "b": 6.972, "c": 13.282, "beta": 116.2}, "sites": [["Tl", "8f", 0.1661, 0.0861, 0.0472], ["Hg", "4e", 0, 0.1349, 0.25], ["Hg", "8f", 0.0572, 0.3802, 0.6528], ["Se", "8f", 0.0987, 0.3597, 0.4325], ["Se", "8f", 0.1839, 0.1026, 0.7624]], "relaxed_in": "r²SCAN+rVV10", "starting_structure": "a measured one from the Crystallography Open Database"}, "notes_on_the_results": {"notes": ["Band gap in HLE17, by VASP, on the structure that r²SCAN+rVV10 gave: 1.47 eV, indirect, from a point near k = (0.78, 0.33, −0.32) to Γ. The least direct gap is 1.53 eV, at Γ. Here k is in the reciprocal axes of the conventional cell.", "Band gap in r²SCAN+rVV10 itself, by our DFT code in the ground state: 1.35 eV, indirect, from a point near k = (0.87, 0.32, −0.32) to Γ."]}, "run_times": {"this_calculation": ["VASP, HLE17 ground state and band-edge search (18 atoms, 24 k-points): 28 min on 16 vCPUs (AMD EPYC)."]}}